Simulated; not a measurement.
{"material": "amorphous AlN", "defect": "Mg in place of Al", "method": "These results are calculated by density functional theory, in the hybrid HSE06 unless a key names another functional. The film is modelled by 6 periodic cells, with no surface, which were chosen from 12 for a low energy and a wide gap. First the learned potential PET-MAD-S 1.6 quenched them from the melt at about 100 K/ps, with springs to keep hot anions from pairing. r²SCAN then aged each by keeping whichever of over 100 local disturbances lowered it, and r²SCAN+rVV10 relaxed it to zero stress. Plain r²SCAN then relaxed its atoms once more. Each site is a random Al atom of a cell. The film only relaxes about the defect, and isn't melted or annealed with it, so an impurity that was there during growth may be bonded otherwise. Our plane-wave PAW DFT code relaxed each charge at fixed volume and spin, first in r²SCAN (500 eV) from distorted starts and from the neighbouring charges' structures, and then in HSE06 (450 eV) from the best of those, at the k-point (¼, ¼, ¼), with Γ too for the band edges. Spin–orbit coupling and zero-point motion are left out. Charged cells have Kumagai and Oba's correction, and vertical levels that of Gake et al., both in our own code, with the film's dielectric constants from perturbation theory in r²SCAN, at Γ in one to three of its cells.", "known_error": "In our tests, mostly on vacancies, H and main-group guests in oxides and nitrides, a site's thermodynamic level in HSE06 moved by 0.05 eV in VASP at the same structures (root mean square), by 0.2 in a cell four times as large, and by 0.2 with 60% more starts, which moved a mean of six sites by 0.1. Most hardly moved, and a few by 1 eV or more. Those starts moved HSE06's vertical levels by 0.4 eV, and formation energies in both HSE06 and r²SCAN by 0.2, apart from two sites in Si₃N₄. Where we compared them, HSE06's gaps of such cells lay from about 1.5 eV under measured ones (SiO₂ and AlN) to about 1 over (Nb₂O₅), so whether a level near an edge is in a real film's gap isn't settled.", "check_against_measurements": "We found no measured level of an identified defect in an amorphous nitride. In HSE06, eleven vertical levels in amorphous oxides were 0.9 eV from measured absorption, photoemission and detrapping energies (root mean square), which misses our bar of 0.6, though an absorption also has the attraction that these leave out. The error in a change was 1.2 eV, against 2.1 for predicting none. HSE06's thermodynamic levels in two silicate glasses failed against redox potentials in melts: under 80% of pairs were in order, and changes were worse than predicting none. A melt compensates each charge and these cells don't, and the errors follow the defect's charge, by about 1 eV for each unit.", "definitions": "A level is the Fermi level at which two relaxed charges are equal in energy, whatever barrier lies between them. A vertical level keeps the atoms of its first charge, and has no attraction between electron and hole. Each method's edges are its own highest filled and lowest empty levels of the same cell with nothing added. They can be tail states, and they and the film's own traps can lie on the miscoordinated atoms that a fast quench leaves. U is the level at which a charge gains an electron less that at which it loses one. It is given only at sites where every carrier is on or beside the defect, and the spin on the Mg changes in both steps with no bond between anions made or broken, so its mean needn't be the difference of the mean levels. A carrier counts as spread if under about half of it lies in a sphere of 15 atoms' volume. So small a cell can't hold a shallow, hydrogen-like state. A state with no unpaired electron is spin-restricted. Each method has its own state of each charge, which is the lowest that it found, except that one with a spread carrier has to be 0.7 eV lower to count, and one with a carrier trapped elsewhere 0.5 eV. Charges that weren't tried can be lower, as the film itself can trap further carriers. A bond is any contact within 0.45 Å of the covalent radii's sum that no third atom bridges at over 80°. Formation energies have the Fermi level at the method's own valence edge, and exchange atoms with hcp Mg and fcc Al. They leave out what the glass itself gained, where undoing the defect shows a gain. If the Mg held all the change, its formal valence would be the charge plus 3. An atom's spin or share is that in its Voronoi cell.", "charges_tried": ["0", "−1"], "site": "6 of 6", "place_angstrom": [3.15, 2.39, 3.88], "bonds_of_the_Al_that_was_there_in_r2scan": "N at 1.82, N at 1.86, N at 1.89, N at 1.90 Å", "the_host_cells_atoms_by_number_of_bonds_in_r2scan": {"Al": {"4": 51, "5": 3}, "N": {"3": 1, "4": 49, "5": 4}}, "structure_before_relaxing_made_from_the_r2scan_host": {"lattice_angstrom": [[10.345, -0.01, -0.03], [-0.01, 10.449, 0.136], [-0.03, 0.136, 10.866]], "positions_angstrom": {"Al1": [2.64, 5.75, 8.43], "Al2": [3.62, 6.28, 2.15], "Al3": [2.04, 7.48, 6.22], "Al4": [5.3, 8.12, 1.53], "Al5": [7.94, 7.96, 10.66], "Al6": [5.84, 3.14, 5.08], "Al7": [6.92, 2.48, 2.46], "Al8": [7.65, 4.36, 9.12], "Al9": [6.53, 1.86, 7.75], "Al10": [9.34, 6.82, 5.36], "Al11": [10.36, 9.59, 3.05], "Al12": [4.44, 0.67, 1.73], "Al13": [5.62, 0.11, 3.79], "Al14": [2.45, 4.37, 10.92], "Al15": [2.85, 9.92, 7.93], "Al16": [1.67, 7.42, 3.79], "Al17": [7.8, 7.5, 7.73], "Al18": [8.33, 1.03, 4.96], "Al19": [0.64, 2.03, 5.98], "Al20": [1.8, 2.66, 8.92], "Al21": [5.23, 5.73, 10.55], "Al22": [6.14, 2.59, 10.86], "Al23": [9.36, 6.73, 2.47], "Al24": [0.4, 8.05, 8.86], "Al25": [0.54, 1.56, 3.34], "Al26": [5.68, 9.65, 6.61], "Al27": [4.69, 4.04, 8.49], "Al28": [10.06, 10.11, 10.99], "Al29": [8.53, 9.84, 7.49], "Al30": [0.27, 9.4, 5.95], "Al31": [2.78, 9.32, 10.89], "Al32": [9.11, 4.09, 4.35], "Al33": [3.48, 5.15, 5.01], "Al34": [10.17, 5.59, 10.41], "Al35": [7.68, 0.61, 10.3], "Al36": [5.56, 6.44, 7.21], "Al37": [9.65, 2.34, 0.02], "Al38": [3.6, 1.76, 6.74], "Al39": [4.8, 7.65, 4.52], "Al40": [7.97, 4.5, 6.61], "Al41": [4.19, 0.7, 9.64], "Al42": [6.62, 5.7, 3.8], "Al43": [1.18, 4.6, 2.5], "Al44": [5.08, 8.02, 9.23], "Al45": [2.92, 10.09, 4.82], "Al46": [0.63, 4.9, 7.14], "Al47": [1.4, 7.38, 0.96], "Al48": [4.95, 3.97, 2.18], "Al49": [7.71, 8.61, 4.57], "Al50": [1.81, 1.55, 1.06], "Al51": [8.36, 4.76, 1.29], "Al52": [7.67, 10.29, 2.05], "Al53": [9.46, 1.95, 8.0], "N54": [5.98, 4.13, 9.87], "N55": [0.46, 7.91, 2.46], "N56": [3.27, 7.87, 1.24], "N57": [9.7, 2.33, 4.52], "N58": [6.03, 7.5, 10.78], "N59": [3.22, 0.49, 0.4], "N60": [3.07, 8.22, 4.76], "N61": [5.84, 9.87, 2.08], "N62": [0.7, 6.13, 8.79], "N63": [7.28, 4.28, 4.94], "N64": [0.55, 7.65, 5.19], "N65": [1.05, 10.38, 4.45], "N66": [7.84, 1.72, 0.98], "N67": [8.13, 6.94, 3.87], "N68": [2.37, 2.3, 5.52], "N69": [3.87, 0.68, 3.49], "N70": [0.99, 8.83, 10.5], "N71": [4.44, 6.21, 8.76], "N72": [2.98, 4.07, 9.14], "N73": [9.6, 5.1, 5.93], "N74": [1.31, 5.5, 0.75], "N75": [8.6, 8.37, 6.25], "N76": [0.31, 0.53, 1.61], "N77": [4.03, 4.94, 0.94], "N78": [1.45, 8.81, 7.45], "N79": [6.04, 1.22, 9.56], "N80": [8.82, 8.44, 8.93], "N81": [5.07, 6.1, 5.5], "N82": [7.96, 3.04, 7.82], "N83": [8.89, 6.48, 0.65], "N84": [5.23, 2.29, 1.53], "N85": [1.81, 2.74, 2.59], "N86": [3.94, 10.38, 6.47], "N87": [1.17, 2.86, 10.68], "N88": [6.04, 8.19, 7.69], "N89": [8.58, 10.01, 3.69], "N90": [6.69, 1.64, 4.13], "N91": [2.9, 1.29, 8.42], "N92": [3.86, 9.33, 9.39], "N93": [2.34, 5.64, 6.58], "N94": [5.27, 6.83, 2.89], "N95": [7.3, 5.74, 7.82], "N96": [5.13, 2.9, 6.97], "N97": [8.31, 9.46, 0.56], "N98": [9.69, 4.82, 2.73], "N99": [4.41, 3.75, 4.01], "N100": [9.81, 0.56, 6.61], "N101": [7.1, 0.41, 6.77], "N102": [9.38, 1.06, 9.64], "N103": [6.82, 4.38, 2.23], "N104": [5.96, 9.05, 4.88], "N105": [8.92, 4.17, 10.49], "N106": [0.53, 3.06, 7.61], "N107": [2.39, 5.72, 3.46], "Mg108": [3.15, 2.39, 3.88]}}, "gap_in_hse06_ev": 3.47, "gap_in_r2scan_ev": 2.75, "levels": [{"charges": "0/−1", "above_valence_edge_in_hse06_ev": 1.22, "below_conduction_edge_in_hse06_ev": 2.25, "above_valence_edge_in_r2scan_ev": 0.73, "notes_on_hse06": ["Here the spin changes on the atoms beside the Mg, and hardly on the Mg itself."]}], "vertical_levels": [{"from_charge": "0", "to_charge": "−1", "above_valence_edge_in_hse06_ev": 2.25, "below_conduction_edge_in_hse06_ev": 1.22}, {"from_charge": "−1", "to_charge": "0", "above_valence_edge_in_hse06_ev": -0.05, "below_conduction_edge_in_hse06_ev": 3.52, "notes_on_hse06": ["Here it lies within the valence band."]}], "states_in_hse06": [{"charge": "0", "unpaired_electrons": 1, "carriers": "on or beside the defect", "lowest_of_the_charges_tried_at_fermi_levels": "below 1.22 eV", "formation_energy_in_r2scan_ev": 2.97, "bonds_of_the_added_Mg": "N at 1.98, N at 2.01, N at 2.02, N at 2.03 Å", "atoms_with_most_spin": [{"atom": "N68", "spin": 0.79, "from_the_added_atom_angstrom": 2.0, "bonds": "Al at 1.83, Al at 1.85, Mg at 2.03 Å"}], "other_minima": [{"uncorrected_energy_over_this_in_hse06_ev": 0.41, "unpaired_electrons": 1, "carriers": "some trapped elsewhere in the film"}], "unpaired_electrons_tried_in_either_method": [1], "starts": {"HSE06": 3, "r²SCAN": 11}, "largest_force_ev_per_angstrom": 0.012, "relaxed_positions_of_atoms_that_moved_over_0.15_angstrom": {"Al19": [0.56, 1.9, 5.94], "N85": [1.68, 2.79, 2.49], "N99": [4.5, 3.89, 4.02]}}, {"charge": "−1", "unpaired_electrons": 0, "lowest_of_the_charges_tried_at_fermi_levels": "above 1.22 eV", "formation_energy_in_r2scan_ev": 3.7, "correction_included_in_hse06_ev": 0.15, "bonds_of_the_added_Mg": "N at 1.95, N at 2.00, N at 2.03, N at 2.06 Å", "unpaired_electrons_tried_in_either_method": [0], "starts": {"HSE06": 1, "r²SCAN": 8}, "largest_force_ev_per_angstrom": 0.014, "relaxed_positions_of_atoms_that_moved_over_0.15_angstrom": {"Al11": [10.37, 9.75, 2.93], "Al19": [0.57, 2.05, 6.19], "Al25": [0.96, 1.74, 3.86], "Al28": [10.01, 10.03, 10.87], "Al37": [9.67, 2.19, 0.14], "N68": [2.21, 2.15, 5.42], "N69": [3.91, 0.53, 3.45], "N76": [0.22, 0.51, 1.36], "N99": [4.57, 3.94, 4.02], "Mg108": [3.37, 2.43, 3.74]}}]}